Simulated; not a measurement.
{"formula": "Cs2CdGe3S8", "space_group": "P2_12_12_1", "property": "relaxed structure and ground state", "method": {"name": "PBEsol", "program": "dft", "in_general": "The crystal is relaxed with density functional theory in a plane-wave PAW code, using PBEsol, a GGA functional, with spin. DFT starts from a learned potential's guess (PET-MAD or PET-OMat) where that lies near the starting structure, and from the starting structure too where the guess goes far. A few collinear magnetic orders are tried wherever a moment survives, and the relaxation keeps the starting symmetry unless such an order lowers it. All this is at 0 K, for perfectly ordered crystals, without zero-point energy, spin–orbit coupling, a Hubbard U or long-range dispersion forces."}, "values": {"volume_Å3_per_atom": 28.61, "density_g_per_cm3": 3.53, "formation_energy_eV_per_atom": -0.716, "band_gap_eV": 2.29, "least_direct_gap_eV": 2.29, "magnetic_order": "none"}, "structure": {"cell": {"a": 7.41, "b": 12.722, "c": 16.995}, "sites": [["Cs", "4a", 0.2274, 0.2027, 0.3502], ["Cs", "4a", 0.2462, 0.131, 0.945], ["Cd", "4a", 0.0247, 0.9976, 0.6518], ["Ge", "4a", 0.0239, 0.5302, 0.346], ["Ge", "4a", 0.2313, 0.5527, 0.6788], ["Ge", "4a", 0.2405, 0.5501, 0.0188], ["S", "4a", 0.0042, 0.1223, 0.7666], ["S", "4a", 0.0046, 0.4199, 0.24], ["S", "4a", 0.0098, 0.1111, 0.5294], ["S", "4a", 0.007, 0.4167, 0.4503], ["S", "4a", 0.2169, 0.1295, 0.1517], ["S", "4a", 0.2101, 0.3828, 0.6399], ["S", "4a", 0.2326, 0.3792, 0.0561], ["S", "4a", 0.2367, 0.3716, 0.8438]], "relaxed_in": "PBEsol", "starting_structure": "a measured one from the Crystallography Open Database", "before_relaxation": {"space_group": "P2_12_12_1", "cell": {"a": 7.419, "b": 12.51, "c": 17.084}, "sites": [["Cs", "4a", 0.231, 0.1928, 0.3487], ["Cs", "4a", 0.2479, 0.1322, 0.9452], ["Cd", "4a", 0.0298, 0.9992, 0.6518], ["Ge", "4a", 0.029, 0.5297, 0.3461], ["Ge", "4a", 0.2315, 0.5481, 0.6774], ["Ge", "4a", 0.239, 0.5552, 0.0172], ["S", "4a", 0.0041, 0.1182, 0.7701], ["S", "4a", 0.009, 0.4218, 0.2393], ["S", "4a", 0.0097, 0.1158, 0.5307], ["S", "4a", 0.0124, 0.4124, 0.448], ["S", "4a", 0.2104, 0.1294, 0.15], ["S", "4a", 0.2138, 0.3768, 0.6371], ["S", "4a", 0.2323, 0.3833, 0.056], ["S", "4a", 0.2336, 0.3716, 0.8437]]}}, "measured": ["Measured at an unlisted temperature: a = 7.419 Å, b = 12.510 Å and c = 17.084 Å (Morris et al., Chemistry of Materials, 2013; COD 4001809). The relaxed volume is 1.0% larger. In the measured cell, the relaxed fractional coordinates put every atom within 0.13 Å of its measured place."], "notes_on_the_results": {"notes": ["Relaxed Cs₂CdGe₃S₈: space group P2_12_12_1, 56 atoms in the primitive cell, 28.61 Å³ per atom, 3.53 g/cm³", "Neighbours: Cs1 has 10 S at 3.50 to 4.27 Å and 2 Ge at 4.26 and 4.27 Å [1 more S at 4.80 Å]. Cs2 has 9 S at 3.51 to 3.85 Å. Cd has 4 S (1 at 2.51, 2 at 2.52 and 1 at 2.54 Å) [CdS₄ tetrahedron, angles 100 to 117°]. Ge1, Ge2 and Ge3 have 4 S at 2.17 to 2.29 Å [GeS₄ tetrahedron, angles 96 to 117°]. S1 and S5 have 1 Ge at 2.17 to 2.19 Å, 1 Cd at 2.51 to 2.52 Å (Ge–S–Cd 97 to 105°) and 2 Cs at 3.50 to 3.62 Å. S2 and S4 have 2 Ge at 2.24 to 2.29 Å (102 to 104° apart) and 3 Cs (2 at 3.60 to 3.76 and 1 at 4.25 to 4.27 Å). S3 has 1 Ge at 2.17 Å, 1 Cd at 2.54 Å (Ge–S–Cd 98°) and 3 Cs (1 at 3.64, 1 at 3.77 and 1 at 3.85 Å). S6 has 2 Ge at 2.26 and 2.27 Å (84° apart) and 2 Cs at 3.74 and 3.99 Å. S7 has 2 Ge at 2.27 Å (84° apart) and 3 Cs (1 at 3.61, 1 at 3.68 and 1 at 3.81 Å). S8 has 1 Ge at 2.17 Å, 1 Cd at 2.52 Å (Ge–S–Cd 105°) and 1 Cs at 3.51 Å. The shortest Ge–Ge distance is 3.02 Å and Cd–Ge 3.52 Å.", "Formation energy: −0.716 eV per atom, from bcc Cs (space group Im-3m), hcp Cd (space group P6_3/mmc), Ge (space group Fd-3m) and orthorhombic S₈ (space group Fddd).", "Magnetism: no moments survive from a start with parallel spins.", "Band gap (PBEsol): 2.29 eV, direct, at a point near k = (0, 0.17, 0). Here k is in the reciprocal axes of the conventional cell."]}, "run_times": {"this_calculation": ["The learned potential PET-MAD, first guess at the structure, which DFT may not use (56 atoms): 31 s on 4 vCPUs (Intel Xeon).", "PBEsol single point, 2 runs (56 atoms): 24 s (8 k-points, spin-polarised) and 30 s (45 k-points) on 16 vCPUs (AMD EPYC).", "PBEsol relaxation (56 atoms, 8 k-points, 7 steps): 22 s on 16 vCPUs (AMD EPYC).", "PBEsol single point with band energies, 2 runs (56 atoms, 8 k-points): 46 s (bands at 20 k-points) and 76 s (bands at 28 k-points) on 16 vCPUs.", "Together these used 55 vCPU-minutes."]}}